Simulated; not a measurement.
{"material": "amorphous Si₆₇Nb₂₁Zr₁₂ oxide", "family": "optical oxide films and glasses", "design": {"base": "Si", "second": "Nb", "second_percent": 21, "third": "Zr", "third_percent": 12, "fourth": null, "fourth_percent": 0}, "nominal_atomic_percent": {"Nb": 6.76, "O": 67.79, "Si": 21.58, "Zr": 3.86}, "method": "One cell of this glass, which learned potentials quenched from the melt and DFT then relaxed. One cell's values scatter about the glass's. Springs kept the hot anions from pairing. So fast a quench leaves more disorder than a real glass has, and the composition may really crystallise or unmix. VASP then calculated the cells in r²SCAN+rVV10 at one k-point, without spin. A cell counts as relaxed if no force is over 0.15 eV/Å. A learned potential proposes how the ions follow a strain or a field, and directions in which it slides are pinned. That can leave one cell's modulus a fifth too high. The moduli are Voigt's averages, an upper bound. Neighbours are counted within 1.32 times the cation's usual distance to its three nearest anions, and their means are over the cations. The mean bond length averages each kind of bond's median. The formation energy is from the elements' crystals and molecules, whose runs had their own cutoff and k-meshes, with no correction. The electrons' responses are plain r²SCAN's. The spectrum is of independent electrons on a finer mesh, with the empty bands raised by HSE06's shift. Tauc's line is fitted where α is 30,000 to 200,000 per cm, and no gap is given where it ends well below the cells' lowest transitions. The index is at 633 nm, from ε∞ in a finite field, with that spectrum's dispersion.", "check_against_measurements": {"summary": "Against measurements on dense films and bulk glasses of oxides and oxynitrides, this method's mean error, and its root-mean-square error in a change, were: density 1% low and 5% (45 cases); Young's modulus 18% low and 21% (29 cases); index 1% high and 3% (34 cases); dielectric constant κ 3% low and 37% (76 cases); Tauc gap 13% low and 23% (31 cases, and 1 with no value). Over amorphous materials of all sorts, they were 1% high and 2% for 50 bond lengths, and 1% high and 13% for 53 coordination numbers. No formation energy or thermal conductivity was compared.", "properties": {"density": {"bar": "met", "least_change_taken_as_resolved": "12%"}, "Young's modulus": {"bar": "missed, with an error in a change of 21% (23% among films), against a bar of 11% and 64% for predicting no change", "least_change_taken_as_resolved": "26%"}, "refractive index": {"bar": "missed, with an error in a change of 4.1% among films, against a bar of 3.5% and 19% for predicting no change", "least_change_taken_as_resolved": "7%"}, "dielectric constant κ": {"bar": "missed, with an error in a change of 37% (45% among films), against a bar of 15% and 90% for predicting no change", "least_change_taken_as_resolved": "57%"}, "Tauc gap": {"bar": "missed, with an error in a change of 23%, against a bar of 9% and 39% for predicting no change", "least_change_taken_as_resolved": "26%"}, "mean bond length": {"bar": "missed, with an error in a change of 2.7% among films, against a bar of 2% and 22% for predicting no change", "least_change_taken_as_resolved": "4%"}, "mean coordination number": {"bar": "missed, with an error in a change of 13% (15% among films), against a bar of 10% and 69% for predicting no change", "least_change_taken_as_resolved": "17%"}}}, "atoms_in_the_cell": {"Nb": 8, "O": 70, "Si": 22, "Zr": 3}, "density_g_per_cm3": 2.86, "youngs_modulus_gpa": 44.743, "mean_coordination": 4.273, "mean_bond_length_angstrom": 1.741, "formation_energy_ev_per_atom": -2.956, "static_dielectric_constant": 5.969, "refractive_index": 1.64, "tauc_gap_ev": 4.875, "bulk_modulus_gpa": 28.393, "shear_modulus_gpa": 18.08, "electronic_dielectric_constant": 2.625, "hse06_gap_between_levels_at_gamma_ev": 4.839, "failures": [], "structure_from_the_learned_potential": {"cubic_cell_side_angstrom": 11.717, "positions_angstrom": {"Nb": [[5.763, 8.856, 6.988], [5.509, 5.871, 9.266], [0.794, 3.071, 5.542], [5.684, 3.788, 5.356], [5.793, 8.199, 0.338], [7.893, 4.823, 2.119], [3.187, 5.81, 4.818], [10.823, 5.713, 6.636]], "O": [[11.191, 3.067, 1.417], [2.72, 11.255, 5.339], [1.599, 1.683, 6.554], [3.025, 11.694, 7.897], [7.961, 11.539, 7.257], [4.266, 2.575, 1.55], [10.804, 10.498, 9.766], [1.777, 4.681, 5.518], [10.935, 3.815, 6.328], [7.409, 5.814, 9.446], [5.919, 9.319, 1.883], [0.61, 11.483, 2.573], [1.241, 0.603, 9.663], [7.875, 11.042, 9.865], [0.642, 10.972, 6.91], [5.031, 6.699, 10.772], [5.68, 3.535, 9.289], [0.237, 9.344, 1.16], [4.588, 11.412, 1.179], [11.614, 5.379, 0.321], [0.367, 6.26, 7.644], [6.22, 4.934, 3.426], [2.385, 7.399, 5.18], [9.147, 1.953, 0.309], [4.252, 5.142, 1.421], [3.529, 9.678, 2.927], [6.158, 1.048, 8.807], [0.478, 2.484, 3.961], [4.662, 5.514, 5.833], [6.646, 3.769, 1.08], [10.128, 9.585, 6.275], [0.673, 9.453, 4.734], [5.977, 2.106, 4.504], [4.381, 9.334, 11.351], [4.235, 6.765, 3.402], [10.865, 6.646, 4.964], [7.155, 4.147, 6.127], [1.892, 4.005, 1.564], [4.595, 3.039, 6.842], [11.61, 0.109, 0.121], [9.487, 9.059, 0.441], [10.142, 3.894, 10.452], [8.965, 5.328, 0.653], [2.233, 10.732, 0.439], [9.228, 5.981, 7.619], [8.953, 5.816, 3.376], [4.279, 9.083, 6.042], [9.984, 0.997, 2.627], [10.482, 1.388, 9.805], [10.04, 10.118, 2.823], [7.178, 9.123, 5.83], [8.07, 2.534, 9.753], [3.923, 4.959, 8.613], [8.826, 3.285, 2.572], [11.606, 5.232, 2.924], [8.61, 8.212, 8.849], [5.916, 10.239, 8.22], [5.946, 1.815, 11.306], [7.866, 0.204, 4.28], [10.735, 11.527, 4.851], [3.771, 0.075, 10.382], [6.637, 1.365, 2.116], [3.263, 2.328, 9.102], [10.545, 7.581, 2.436], [5.57, 7.23, 7.98], [7.17, 8.594, 11.085], [3.545, 4.097, 3.667], [5.455, 11.321, 3.663], [6.341, 6.644, 1.56], [9.9, 6.471, 10.211]], "Si": [[11.471, 10.279, 5.744], [0.789, 10.859, 1.07], [5.22, 5.889, 2.49], [4.25, 3.373, 8.372], [11.484, 0.178, 10.209], [0.333, 4.419, 1.584], [9.825, 2.289, 1.735], [8.777, 6.624, 9.024], [5.835, 2.354, 1.112], [6.526, 0.839, 3.654], [4.871, 10.437, 2.455], [6.51, 2.219, 9.861], [10.497, 6.331, 3.427], [10.19, 5.282, 11.267], [3.431, 3.886, 2.053], [7.018, 11.42, 8.568], [2.807, 0.763, 9.289], [3.748, 10.809, 11.651], [10.826, 11.501, 3.21], [2.015, 0.113, 6.641], [10.464, 8.996, 1.701], [9.485, 2.423, 10.512]], "Zr": [[2.674, 9.383, 4.663], [9.101, 9.538, 10.271], [8.533, 10.637, 5.646]]}}, "structure_relaxed_by_dft": {"cubic_cell_side_angstrom": 11.695, "positions_angstrom": {"Nb": [[5.75, 8.794, 6.969], [5.473, 5.841, 9.288], [0.794, 3.021, 5.563], [5.738, 3.796, 5.397], [5.795, 8.171, 0.346], [7.868, 4.878, 2.117], [3.172, 5.754, 4.854], [10.779, 5.656, 6.646]], "O": [[11.17, 3.109, 1.378], [2.745, 11.152, 5.303], [1.588, 1.598, 6.523], [3.047, 11.622, 7.872], [7.934, 11.494, 7.237], [4.258, 2.623, 1.536], [10.742, 10.491, 9.715], [1.84, 4.585, 5.642], [10.892, 3.769, 6.301], [7.376, 5.775, 9.457], [5.938, 9.307, 1.885], [0.637, 11.486, 2.555], [1.235, 0.568, 9.61], [7.828, 11.001, 9.854], [0.676, 10.86, 6.885], [5.016, 6.673, 10.809], [5.65, 3.519, 9.288], [0.253, 9.326, 1.177], [4.59, 11.409, 1.179], [11.574, 5.434, 0.275], [0.33, 6.16, 7.702], [6.198, 4.921, 3.468], [2.304, 7.314, 5.171], [9.131, 1.975, 0.308], [4.258, 5.199, 1.436], [3.534, 9.643, 2.888], [6.124, 1.032, 8.783], [0.54, 2.524, 3.934], [4.692, 5.496, 5.838], [6.636, 3.797, 1.081], [10.109, 9.537, 6.219], [0.672, 9.401, 4.666], [5.984, 2.116, 4.514], [4.409, 9.324, 11.336], [4.237, 6.79, 3.466], [10.888, 6.613, 4.984], [7.205, 4.107, 6.199], [1.889, 4.059, 1.449], [4.609, 3.038, 6.842], [11.593, 0.095, 0.104], [9.484, 9.042, 0.438], [10.074, 3.94, 10.415], [8.944, 5.384, 0.653], [2.245, 10.699, 0.422], [9.167, 5.977, 7.581], [8.942, 5.812, 3.405], [4.254, 8.987, 6.026], [10.003, 1.059, 2.646], [10.482, 1.424, 9.789], [10.03, 10.154, 2.799], [7.149, 9.099, 5.8], [8.049, 2.515, 9.716], [3.875, 4.941, 8.632], [8.811, 3.328, 2.561], [11.6, 5.259, 2.886], [8.494, 8.216, 8.782], [5.877, 10.191, 8.188], [5.943, 1.814, 11.292], [7.867, 0.206, 4.259], [10.773, 11.518, 4.845], [3.777, 0.076, 10.354], [6.622, 1.384, 2.12], [3.235, 2.304, 9.062], [10.504, 7.604, 2.481], [5.566, 7.2, 8.008], [7.185, 8.548, 11.077], [3.434, 4.154, 3.617], [5.446, 11.311, 3.663], [6.368, 6.638, 1.625], [9.84, 6.529, 10.163]], "Si": [[11.466, 10.22, 5.7], [0.807, 10.841, 1.061], [5.214, 5.911, 2.55], [4.226, 3.365, 8.363], [11.452, 0.177, 10.171], [0.328, 4.466, 1.528], [9.806, 2.333, 1.734], [8.696, 6.625, 8.98], [5.832, 2.377, 1.112], [6.518, 0.85, 3.656], [4.878, 10.42, 2.449], [6.491, 2.201, 9.836], [10.49, 6.331, 3.447], [10.139, 5.337, 11.219], [3.403, 3.934, 2.002], [6.977, 11.372, 8.54], [2.803, 0.732, 9.25], [3.762, 10.794, 11.627], [10.836, 11.522, 3.204], [2.041, 0.038, 6.609], [10.45, 8.998, 1.709], [9.461, 2.447, 10.486]], "Zr": [[2.68, 9.279, 4.618], [9.064, 9.495, 10.242], [8.51, 10.596, 5.618]]}}, "run_times": ["melt and quench on the learned potential PET-MAD-S 1.6 (with VASP's single points, to correct its pressure), 6 runs (96 to 103 atoms): 3,227 to 9,512 s each on 4 vCPUs (AMD EPYC, Intel Xeon).", "r²SCAN+rVV10 relaxation in VASP, 6 runs (96 to 103 atoms): 293 to 1,537 s each on 16 vCPUs (AMD EPYC, Intel Xeon).", "r²SCAN response to a field in VASP, 4 runs (96 to 103 atoms): 1,282 to 3,443 s each on 16 vCPUs (AMD EPYC, Intel Xeon).", "r²SCAN response to a field in VASP (again, by damped steps, as the Born charges had missed their sum rule), 3 runs (96 atoms): 1,475 to 3,575 s each on 16 vCPUs (AMD EPYC, Intel Xeon).", "r²SCAN+rVV10 force constants in VASP, 4 runs (96 to 103 atoms): 624 to 1,210 s each on 16 vCPUs (AMD EPYC).", "r²SCAN+rVV10 elastic constants in VASP, 6 runs (96 to 103 atoms): 810 to 1,638 s each on 16 vCPUs (AMD EPYC).", "HSE06 levels in VASP, 4 runs (96 to 103 atoms): 163 to 248 s each on 16 vCPUs (AMD EPYC, Intel Xeon).", "r²SCAN optical spectrum in VASP, 4 runs (96 to 103 atoms): 522 to 1,001 s each on 16 vCPUs (AMD EPYC)."]}